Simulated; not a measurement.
{"formula": "ScI3", "space_group": "R-3", "property": "point defect", "of": {"defect": "interstitial I"}, "method": {"name": "r²SCAN+rVV10 supercell at one k-point, searched from several starting structures in PBEsol, corrected for its size, and set against HSE06's band edges", "program": "VASP 6.6.1, with our DFT code for the band edges and the permittivity, and pydefect 0.10.1 for the correction", "known_error": "This sort of defect wasn't checked systematically, but donors' levels deeper than 0.1 eV were 0.4 eV from measured ones on average, and anion vacancies' 0.6 eV, and localised holes were up to 0.8 eV too deep; formation energies were 0.5 eV off for Schottky and Frenkel pairs, nearly all in halides, and a like calculation of neutral oxygen vacancies was 0.8 eV off."}, "notes": ["Charges from +1 to −1 were calculated, in a supercell of 48 atoms whose images lie 12.9 Å apart. There, at one mean-value k-point, away from Γ, VASP relaxed eleven defect structures with PBEsol, and then, with r²SCAN+rVV10, the best at each charge that the defect held. A relaxation stops, often at its first step in the second functional, once it is predicted to gain under 4 meV more in the first or 8 meV in the second, and that gain is counted. One that runs out of steps may have up to 50 meV left. The size correction (after Kumagai and Oba) uses a static permittivity of 5.0 to 10.1 by axis.", "I₂ is taken as no richer than at 1000 K and 1 bar, and all else is at 0 K.", "The remaining notes are on the crystal's structure and ground state.", "The gap of a halide in r²SCAN+rVV10 is typically 25 to 35% too narrow, by our tests.", "With spin–orbit coupling a gap in r²SCAN+rVV10 is usually too narrow, so it needn't be nearer the real one than the gap without."], "caution": "Some of these results are doubtful; see the notes after them.", "values": {"host_band_gap_eV": 3.04, "stable_charges": [1, 0, -1], "transition_levels": [{"charges": "+1/0", "above_valence_band_eV": null, "below_conduction_band_eV": null}, {"charges": "0/-1", "above_valence_band_eV": 1.67, "below_conduction_band_eV": 1.38, "kind": "hole localised at the defect"}], "formation_energy_with_fermi_level_at_valence_band_top_eV": {"+1": 1.81, "0": 3.01, "-1": 4.68}, "formation_energy_with_fermi_level_in_mid_gap_eV": 3.01, "growth_for_these_energies": {"favours_the_defect": "most", "chemical_potentials_from_elements_at_0_K_eV": {"I": -1.06}, "in_equilibrium_with": ["I₂ gas at 1000 K and 1 bar"]}, "opposite_growth": {"chemical_potentials_from_elements_at_0_K_eV": {"I": -1.81}, "in_equilibrium_with": ["solid Sc₁₂I₂₅ from the Materials Project"], "adds_to_formation_energy_eV": 0.75}, "unpaired_electrons": {"+1": 0, "0": 1, "-1": 0}, "capture_of_a_carrier": {"charge_before": 0, "captures": "electron", "zero_phonon_line_eV": 1.38, "relaxation_energy_eV": 0.45, "mean_phonon_energy_meV": 20, "huang_rhys_factor": 23.1, "classical_barrier_to_nonradiative_capture_eV": 0.47, "emission_peak_if_radiative_eV": 0.92, "emission_width_at_300_K_eV": 0.37}}, "structure": {"cell": {"a": 7.173, "c": 20.402}, "sites": [["Sc", "6c", 0, 0, 0.1664], ["I", "18f", 0.0007, 0.3459, 0.4182]], "relaxed_in": "r²SCAN+rVV10", "starting_structure": "a calculated one from the Materials Cloud three-dimensional crystals database, as copied in the data set Massive Atomic Diversity"}, "ground_state": {"method": "r²SCAN+rVV10", "program": "our DFT code", "energy_above_hull_meV_per_atom": 0, "magnetic_order": "none"}, "notes_on_the_results": {"notes": ["Aligned by the mean electrostatic potential, HSE06's valence-band top lies 0.31 eV below r²SCAN+rVV10's, and its conduction-band bottom 0.40 eV above r²SCAN+rVV10's, whose gap is 2.33 eV with the supercell's settings. These values leave out spin–orbit coupling, which narrows the ground state's gap by 0.35 eV. Unless it is said below, a deep level stays put while those edges move, so its depth changes by that edge's shift.", "The level (+1/0) isn't settled, since if the localised hole comes out too deep, it comes out too near the valence band. The crossing (+1/−1) doesn't depend on that, and lies 1.43 eV above the valence-band top. At the level (0/−1) the hole is localised on a pair of I that were 3.31 Å apart. Its energy is taken from the orbital that it empties, in the distorted cell with that orbital filled, since r²SCAN would spread it out, and moves with the valence-band top from r²SCAN to HSE06.", "At a charge of −1, it has 2 Sc at 2.91 Å and 3 I at 3.31 to 3.39 Å, and one I atom has moved 1.2 Å away from it. At a charge of +1, it has 2 I at 2.75 to 3.15 Å and 1 Sc at 2.87 Å, and one I atom has moved 1.4 Å away from it. At a charge of 0 the defect has the localised hole. It is shared by two I, which close from 3.31 to 3.03 Å and hold 37% of its orbital each.", "From its element at 0 K, whatever else that would form, it costs 1.06 eV less.", "At a charge of 0 the defect can capture an electron from the conduction-band bottom, which frees 1.38 eV. The atoms then move, by 5.0 amu^½ Å in mass-weighted distance, and give 0.45 eV to phonons, so the emission peaks at 0.92 eV. Of that relaxation, 0.11 eV is the correction for the cell's size, mostly for the ions' polarisation beyond it. The motion and its forces are only those within the cell. By the forces that set off that motion, the phonons' mean energy is 20 meV, and so the Huang–Rhys factor is 23. That makes the band 0.22 eV wide at half its height in the cold, and 0.37 eV at 300 K. The two states' parabolas cross 0.47 eV up, which is the classical barrier to capture without light. Any error in HSE06's gap passes into these energies. Stiff modes rule the phonons' mean energy, so the Huang–Rhys factor is a lower bound. The electron is taken from its band's edge, though by this method it first traps itself in this crystal, by 0.18 eV, which would lower the zero-phonon line by as much. In our tests in GaN, this method's emission peaks were 0.15 to 0.9 eV too low.", "These numbers aren't settled, and are only for information. Counted from the valence-band top, the runs put the level (+1/0) at 1.20 eV.", "The charge 0 is stable by only 0.23 eV, which is within this method's error, so it may not be stable at all. Only the nearest neighbours are listed, so longer bonds may be left out. HSE06 often makes so wide a gap too narrow, by a few tenths of an eV or, in the widest, by over 2 eV, so levels may lie further from one edge or both than is given, and one just inside the true gap may be missed. The edges' error also passes into the formation energies of charged states, and of those with a shallow or localised carrier."]}, "run_times": {"this_property": ["Our DFT code, r²SCAN single point, 2 runs (8 atoms): 8 s (50 k-points) and 11 s (162 k-points) on 4 vCPUs (AMD EPYC).", "Our DFT code, r²SCAN single point with band energies, 3 runs (8 atoms, 50 k-points): from 12 s (bands at 19 k-points) to 16 s (bands at 41 k-points) on 4 vCPUs (AMD EPYC), summing to 41 s.", "Our DFT code, HSE06 single point with band energies (8 atoms, 50 k-points, bands at 3 k-points): 2.4 min on 16 vCPUs (Intel Xeon).", "Our DFT code, r²SCAN single point with band energies (8 atoms, 4×4×4 k-mesh, bands at 4 k-points): 8 s on 4 vCPUs (Intel Xeon).", "Our DFT code, r²SCAN DFPT Γ-point phonons, permittivity and Born charges with their ground state (8 atoms, 4×4×4 k-mesh, further k-points of its own for the field's response): 45 s on 16 vCPUs (Intel Xeon).", "pydefect, finite-size charge corrections, 18 runs: 2 to 4 s each on 4 vCPUs, summing to 43 s.", "Its runs, timed or not, include those on the perfect crystal, and any on an element, but not those behind its hull of competing phases."]}}